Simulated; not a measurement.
{"formula": "EuNi2Cu3", "space_group": "P6/mmm", "property": "Bader charges", "method": {"name": "r²SCAN, with Bader's analysis of the density", "program": "our DFT code", "known_error": "In our tests on over 100 crystals, our DFT code's and VASP's mean charges of an element differed by 0.01 e in the median, and by about 0.3 e at most, in perchlorates, where our DFT code's match a calculation with all the electrons."}, "notes": ["A Bader charge is not an oxidation state: in a salt it's usually smaller, and in an alloy it also counts how the atoms share the space.", "Our own script averages the atoms' charges, and gives any maximum of the density on a bond between two like atoms of a non-metal or metalloid to those atoms.", "Electrons between the atoms, as in an electride, count as an atom's unless the density has a maximum there.", "The remaining notes are on the crystal's structure and ground state.", "r²SCAN puts Eu's filled 4f levels too high, which narrows the gap of a compound of divalent Eu or closes it, and its volume can be 5% too small. It also binds trivalent Eu too weakly, by about 0.6 eV for each Eu atom beyond its usual error, in our test against measurement.", "r²SCAN can choose the wrong magnetic order in a metal."], "caution": "The crystal's structure or ground state is in some doubt; see the notes after the results.", "structure": {"cell": {"a": 4.996, "c": 3.985}, "sites": [["Eu", "1a", 0, 0, 0], ["Ni", "2c", "1/3", "2/3", 0], ["Cu", "3g", 0.5, 0, 0.5]], "relaxed_in": "r²SCAN", "starting_structure": "a calculated one from the Open Quantum Materials Database"}, "values": {"mean_charges_e": {"Eu": 1.32, "Ni": -0.32, "Cu": -0.23}, "mean_basin_volumes_Å3": {"Eu": 17.7, "Ni": 13.3, "Cu": 13.9}}, "ground_state": {"method": "r²SCAN", "program": "our DFT code", "energy_above_hull_meV_per_atom": 26, "magnetic_order": "ferromagnetic"}, "notes_on_the_results": {"notes": ["The remaining notes are on the crystal's structure and ground state.", "Another structure of this formula, one built by analogy with a form of LaCu₃Al₂, in space group Cmmm, lies 22 meV per atom below the crystal."]}, "run_times": {"this_property": ["Our DFT code, r²SCAN single point with Bader charges (6 atoms, 1,400 k-points, spin-polarised): 2.7 min on 4 vCPUs (Intel Xeon)."]}}